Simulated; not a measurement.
{"formula": "Sc3Pt2Ga4", "space_group": "C2/m", "property": "electric field gradients and quadrupole couplings", "method": {"name": "r²SCAN", "program": "dft", "known_error": "These runs use's own PAW data, which differ from the ground state's."}, "notes": ["The gradients are for atoms at rest. Vzz is the tensor's principal value of largest size. A coupling is the size of eQVzz/h, for the isotope's tabulated quadrupole moment Q (Stone, IAEA, INDC(NDS)-0833, 2021). A site's number counts its element's sites in the structure's order.", "Spin–orbit coupling is left out, which can move the gradients at and beside Pt. In our tests it moved some heavy elements' by next to nothing, and Bi's in Bi₂Se₃ by over half.", "We haven't compared a gradient at Pt with measurement, so the known error doesn't cover it."], "caution": "Some of these results are doubtful; see the notes after them.", "structure": {"cell": {"a": 9.726, "b": 4.364, "c": 8.248, "beta": 117.67}, "sites": [["Sc", "2a", 0, 0, 0], ["Sc", "4i", 0.3375, 0, 0.3286], ["Pt", "4i", 0.3897, 0, 0.7249], ["Ga", "4i", 0.0914, 0, 0.4235], ["Ga", "4i", 0.3124, 0, 0.9792]], "relaxed_in": "r²SCAN", "starting_structure": "a calculated one from the Open Quantum Materials Database"}, "values": {"sites": {"Sc1": {"Vzz_1e21_V_per_m2": 4.04, "asymmetry": 0.25, "isotope": "45Sc", "quadrupole_coupling_size_MHz": 21.5, "highest_NQR_line_MHz": 4.57}, "Sc2": {"Vzz_1e21_V_per_m2": -1.9, "asymmetry": 0.84, "isotope": "45Sc", "quadrupole_coupling_size_MHz": 10.1, "highest_NQR_line_MHz": 2.0}, "Pt": {"Vzz_1e21_V_per_m2": 16.0, "asymmetry": 0.35, "Vzz_axis": "towards a neighbouring Ga"}, "Ga1": {"Vzz_1e21_V_per_m2": 9.0, "asymmetry": 0.55, "isotope": "69Ga", "quadrupole_coupling_size_MHz": 37.2, "highest_NQR_line_MHz": 19.5}, "Ga2": {"Vzz_1e21_V_per_m2": -7.05, "asymmetry": 0.62, "isotope": "69Ga", "quadrupole_coupling_size_MHz": 29.1, "highest_NQR_line_MHz": 15.5}}}, "ground_state": {"method": "r²SCAN", "program": "dft", "energy_above_hull_meV_per_atom": 17, "magnetic_order": "none"}, "notes_on_the_results": {"notes": ["By Löwdin's projections in the DFT code, Pt's d orbitals hold 8.92 electrons, and dxy + dx²−y² − (dxz + dyz)/2 − dz² is +0.03, with z along the axis of Vzz. These counts move charge from anions to cations, so they compare only between sites with like neighbours, and to about 0.03 electron. A positive imbalance makes Vzz more positive, but uneven p orbitals, which aren't counted, often outweigh it.", "The gradient at Pt is what is left of large parts that cancel.", "At Sc1, Sc2, Ga1 and Ga2, a coarser mesh of k-points may change the gradient by up to a quarter, or by 0.04 × 10²¹ V/m² where it is small.", "Where the asymmetry is near 1, Vzz's sign and axis say little."]}, "run_times": {"this_property": ["r²SCAN single point with electric field gradients (9 atoms, 3,000 k-points): 77 s on 16 vCPUs (Intel Xeon).", "r²SCAN single point with electric field gradients on a coarser k-mesh as a check (9 atoms, 1,344 k-points): 1.8 min on 4 vCPUs (Intel Xeon).", "r²SCAN single point (9 atoms, 576 k-points): 15 s on 16 vCPUs (AMD EPYC).", "Together these used 32 vCPU-minutes."]}}